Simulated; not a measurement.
{"formula": "CoPt", "space_group": "Pmma", "property": "magnetocrystalline anisotropy and orbital moments", "method": {"name": "r²SCAN with spin–orbit coupling, in the projected form, by second variation, summed by tetrahedra", "program": "dft", "known_error": "On 20 ferromagnetic metals in our tests, given their measured structures and orders, it had the measured easy direction for 16 and the anisotropy constant within a factor of two for 10, but another order can reverse its sign. r²SCAN has no unique form for spins that can tilt. On 60 random magnets with small cells, in the DFT code but with smearing, older PAW data and coarser k-meshes, the spin–orbit part in its multicollinear form, which we trust less, differed from the projected form's by a median of 21%, and had the other sign for 6. In the projected form, second variation came within 10% of self-consistent runs for 56 of the 58 of those that had both."}, "notes": ["The anisotropy field is 2K/M, the magnetic hardness is √(K/μ₀M²), and the bound on the energy product is for a coercivity as large as that field.", "With so heavy an element, second variation can be a third off a self-consistent result.", "The anisotropy is for 0 K, and includes the dipolar energy. We haven't tested the orbital moments against measurements.", "The remaining notes are on the crystal's structure and ground state.", "r²SCAN puts the magnetic metals Cr, Fe and Co too low in energy beside many of their compounds, so one that has been made can seem unstable, most of all where that element is among its competing phases.", "r²SCAN can give a metal moments that are too large, or that the real one lacks, and can choose the wrong order."], "structure": {"cell": {"a": 4.288, "b": 2.686, "c": 4.639}, "sites": [["Co", "2e", 0.25, 0, 0.1611], ["Pt", "2f", 0.25, 0.5, 0.6788]], "relaxed_in": "r²SCAN", "starting_structure": "a calculated one from the Open Quantum Materials Database"}, "values": {"anisotropy_constant_MJ_per_m3": 7.05, "anisotropy_energy_meV_per_magnetic_atom": 1.2, "easy_axis": "c", "hard_axis": "b", "direction_is_clear_of_the_k_point_error": true, "anisotropy_field_T": 16, "magnetic_hardness_parameter": 2.69, "bound_on_the_energy_product_kJ_per_m3": 243, "spin_magnetisation_T": 1.11, "orbital_moments_μB": {"spins along c": {"Co": 0.07, "Pt": 0.098}, "spins along a": {"Co": 0.073, "Pt": 0.099}}}, "measured": ["Measured on CoPt (L1_0): magnetic anisotropy constant 4.9 MJ/m³ (uniaxial Ku).", "Measured on CoPt (L10, P4/mmm): magnetic anisotropy constant 5 MJ/m³ (uniaxial Ku, rounded to one digit).", "Measured on CoPt (L1_0 (CuAu I type), ordered, P4/mmm): magnetic anisotropy constant 5 MJ/m³.", "Measured on CoPt (L1_0, P4/mmm): saturation magnetisation 0.99 T (298 K).", "Measured on CoPt (L1_0, P4/mmm): saturation magnetisation 1.01 T.", "Measured on CoPt (L1_0, P4/mmm): saturation magnetisation 1 T (298 K)."], "ground_state": {"method": "r²SCAN", "program": "dft", "energy_above_hull_meV_per_atom": 4, "magnetic_order": "ferromagnetic"}, "notes_on_the_results": {"notes": ["Spin–orbit coupling is added to the collinear state by second variation. In r²SCAN the spin moments within atomic spheres are Co 2.24, Pt 0.44 μB. The magnetic atoms are taken to be those of Co.", "The easiest direction is c. Spins along a cost 1.18 meV per magnetic atom more, and along b, the hardest, 1.55. The barrier between the first two is K = 7.05 MJ/m³, to within about 0.37 from the k-points and how they are summed.", "In meV per magnetic atom, the energy along a less that along c is made of +1.09 from spin–orbit coupling in second variation with smearing, +0.09 from removing the smearing and −0.01 from the dipolar fields between the atoms (without a sample's shape). Half the change in each element's spin–orbit energy is Co −0.19, Pt +1.18. That splits what two elements cause together equally between them, and would add up to the first part if second order were exact.", "Orbital moments are means over a site's atoms, projected on orthogonalised (Löwdin) atomic orbitals, in second variation, and positive where parallel to the atom's spin.", "The dipolar part is summed over the spin density of the run without spin–orbit coupling. It leaves out each atom's field on itself, taking an atom to be all the points that lie nearest to it.", "In its projected form, r²SCAN sees the spin density only along the direction that is being tested, so a tilt of the spins away from that direction has no exchange field.", "The finest k-mesh has 23,814 points. The directions' energies are summed on it by tetrahedra, which have no smearing but converge more slowly with the k-mesh. The density, the spin and orbital moments and the elements' shares have a Gaussian smearing of 0.1 eV. The PAW data and the cutoff, of 627 eV, are the defaults of the DFT code."]}, "run_times": {"this_property": ["r²SCAN single point (4 atoms, 882 k-points, spin-polarised): 13 s on 4 vCPUs (Intel Xeon).", "NumPy and SciPy, dipolar sum over the spin density: 1 s on 4 vCPUs (Intel Xeon).", "r²SCAN single point with force-theorem magnetic anisotropy, continued from the converged state, 2 runs (4 atoms, 882 k-points, spin-polarised): 2.1 min (7,056-point k-mesh for the non-self-consistent bands) and 5.3 min (23,814-point k-mesh for the non-self-consistent bands) on 4 vCPUs (Intel Xeon).", "Together these used 31 vCPU-minutes."]}}